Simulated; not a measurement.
{"formula": "Dy(IO3)3", "space_group": "P2_1/c", "property": "effective masses", "method": {"name": "r²SCAN without spin–orbit coupling or phonons, as the bare bands' conductivity masses, averaged over each edge's carriers at 300 K", "program": "Our DFT code and BoltzTraP2 26.3.1"}, "notes": ["A carrier's mass is the harmonic mean over directions.", "The distance to the next band is the least at one k-point, among the states within 0.1 eV of the edge.", "Spin–orbit coupling on its heavy atoms can change the masses markedly.", "Real 4f levels, which are left out, can lie within the gap, and then take the place of a band edge.", "Coordinates of k are in the reciprocal axes of the conventional cell.", "The remaining notes are on the crystal's structure and ground state.", "Dy is calculated as trivalent, with its 4f electrons held in the core, so their moment and levels are left out. Its PAW file is pslibrary's, regenerated with an added f projector that was set by agreement with VASP.", "The gap in r²SCAN is usually too narrow, but the 4f levels that are left out, above all Pr's and Tb's, can really lie inside a wide gap, and make the real one narrower still.", "The ground state's values with spin–orbit coupling are our DFT code's without it, plus the changes that VASP finds in r²SCAN, since our DFT code can't add it with our PAW files that hold 4f electrons in the core."], "caution": "Some of these results are doubtful; see the notes after them.", "structure": {"cell": {"a": 7.072, "b": 8.544, "c": 13.354, "beta": 99.3}, "sites": [["Dy", "4e", 0.17, 0.2426, 0.1452], ["I", "4e", 0.1641, 0.704, 0.1107], ["I", "4e", 0.2683, 0.025, 0.8894], ["I", "4e", 0.3298, 0.5448, 0.8558], ["O", "4e", 0.0206, 0.5268, 0.3893], ["O", "4e", 0.0313, 0.167, 0.4915], ["O", "4e", 0.1503, 0.6971, 0.8233], ["O", "4e", 0.1489, 0.5236, 0.1807], ["O", "4e", 0.2217, 0.2119, 0.8234], ["O", "4e", 0.3221, 0.0847, 0.0201], ["O", "4e", 0.3369, 0.0307, 0.2296], ["O", "4e", 0.3664, 0.6633, 0.0474], ["O", "4e", 0.4675, 0.1716, 0.6399]], "relaxed_in": "r²SCAN", "starting_structure": "a calculated one from the Materials Project"}, "values": {"electron_mass_mₑ": 3.6, "electron_masses_by_direction_mₑ": {"at 20° from [101]": 2.5, "along b": 3.7, "at 14° from [10−1]": 5.8}, "electron_density_of_states_mass_mₑ": 6.7, "effective_density_of_conduction_states_at_300_K_per_cm3": 4.3e+20, "conduction_bottom_at": "near k = (0.39, 0.33, −0.28)", "distance_to_the_next_conduction_band_eV": 0.0, "hole_mass_mₑ": 3.9, "hole_masses_by_direction_mₑ": {"at 3° from c": 2.1, "at 3° from the normal to the bc plane": 6.2, "along b": 7.7}, "hole_density_of_states_mass_mₑ": 3.9, "effective_density_of_valence_states_at_300_K_per_cm3": 1.9e+20, "valence_top_at": "zone-boundary point k = (0.5, 0, 0)", "distance_to_the_next_valence_band_eV": 0.0}, "ground_state": {"method": "r²SCAN", "program": "our DFT code", "energy_above_hull_meV_per_atom": 0, "magnetic_order_without_4f_moments": "none"}, "notes_on_the_results": {"on_the_method": {"known_error": "We have no test on bands as narrow as its electrons' and holes', whose masses depend strongly on the functional, and whose real carriers often hop as small polarons."}}, "run_times": {"this_property": ["Our DFT code, r²SCAN single point with band energies, 7 runs (52 atoms, 18 k-points): from 7 s (bands at 1 k-point) to 2.5 min (bands at 257 k-points) on 16 vCPUs, summing to 9.2 min.", "BoltzTraP2, band interpolation and Boltzmann transport (52 atoms, 20 bands, 488 irreducible k-points): 22 s on 4 vCPUs (AMD EPYC).", "Together these used 2.5 vCPU-hours."]}}